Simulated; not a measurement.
{"material": "amorphous Zr₉₁Ta₉ oxide", "nominal_atomic_percent": {"O": 67.16, "Ta": 2.96, "Zr": 29.89}, "how_its_cells_were_made": "The learned potential PET-MAD-S 1.6 cooled 6 melts of about 99 atoms (starting temperature 3400 to 3800 K) at 75 to 750 K/ps, with its pressure corrected to DFT's, to 45% of their starting temperature, and then to 300 K in a few ps. VASP, in r²SCAN+rVV10 without spin, then relaxed each glass's atoms and volume at 0 K. Springs kept the hot anions from pairing. So fast a quench leaves more disorder than a real glass has, and the composition may really crystallise or unmix.", "cell": "Number 5 of 6. One cell's values scatter about the glass's.", "atoms_in_the_cell": {"O": 65, "Ta": 2, "Zr": 30}, "structure": {"method": "A learned potential's quench, last relaxed in r²SCAN+rVV10 by our DFT code.", "cubic_cell_side_angstrom": 10.612, "positions_angstrom": {"O": [[2.11, 5.35, 6.82], [5.6, 1.83, 0.02], [1.94, 9.47, 8.85], [3.59, 2.32, 8.79], [6.96, 4.91, 3.84], [4.54, 4.1, 6.93], [3.82, 7.01, 9.92], [8.9, 6.0, 1.86], [7.03, 7.0, 9.5], [9.64, 8.09, 3.11], [7.83, 0.43, 8.8], [6.71, 4.73, 0.79], [1.52, 6.11, 4.2], [5.81, 1.73, 7.34], [4.66, 8.51, 3.16], [3.75, 3.52, 1.68], [2.02, 8.54, 3.1], [9.31, 8.53, 9.27], [2.4, 0.72, 7.19], [7.82, 9.59, 0.67], [7.2, 10.26, 3.09], [5.34, 9.46, 8.25], [0.51, 2.3, 8.3], [8.99, 1.84, 6.9], [4.91, 4.79, 9.54], [1.9, 2.28, 0.31], [6.83, 7.46, 2.07], [5.46, 8.79, 0.19], [4.3, 1.52, 4.69], [9.28, 5.52, 9.42], [7.44, 4.44, 6.32], [0.21, 5.07, 0.72], [0.7, 7.43, 7.78], [1.19, 3.64, 2.66], [0.09, 10.32, 7.28], [0.32, 8.23, 5.54], [5.96, 2.3, 2.6], [9.08, 6.56, 6.9], [7.73, 3.53, 9.06], [4.3, 4.39, 4.1], [7.48, 8.94, 7.28], [3.48, 7.85, 7.52], [9.58, 5.61, 4.28], [2.23, 6.02, 1.8], [5.76, 6.39, 7.33], [9.57, 2.61, 0.34], [6.74, 7.29, 5.08], [10.37, 3.91, 6.0], [2.15, 2.77, 5.61], [4.25, 6.76, 5.22], [7.32, 1.93, 4.94], [0.35, 7.78, 0.69], [8.88, 9.98, 5.47], [1.36, 10.57, 4.94], [10.15, 1.82, 4.32], [1.95, 5.36, 9.45], [2.48, 1.27, 2.77], [10.31, 0.05, 2.2], [6.01, 10.24, 5.44], [4.75, 0.11, 2.36], [3.57, 9.37, 5.55], [10.5, 0.38, 10.03], [8.95, 3.38, 2.65], [4.73, 6.06, 1.99], [3.28, 0.02, 10.52]], "Ta": [[6.07, 0.99, 3.95], [6.11, 9.17, 1.99]], "Zr": [[3.1, 10.07, 3.71], [3.9, 1.51, 1.06], [5.63, 4.24, 2.43], [9.26, 1.89, 9.02], [0.29, 6.64, 9.61], [9.52, 8.63, 7.13], [0.45, 1.66, 6.25], [0.28, 6.39, 2.47], [3.57, 5.78, 8.04], [10.27, 9.75, 4.12], [5.65, 5.27, 5.53], [3.8, 8.93, 9.4], [9.83, 9.48, 0.54], [0.45, 5.91, 5.96], [1.79, 0.94, 9.24], [7.42, 0.5, 6.72], [7.74, 5.58, 7.98], [5.67, 2.92, 9.07], [10.49, 2.13, 2.22], [2.77, 3.05, 3.76], [8.75, 4.46, 0.61], [5.32, 8.35, 6.28], [2.1, 4.34, 0.6], [5.56, 6.4, 0.16], [3.83, 2.12, 6.76], [8.03, 6.8, 3.63], [1.87, 9.2, 6.77], [3.34, 6.86, 3.37], [8.8, 3.6, 4.79], [7.15, 9.07, 9.36]]}}, "density": {"method": "The volume that VASP's r²SCAN+rVV10 gave after the learned potential's quench.", "known_error": "It was 4% from the measured density (root mean square) in 45 oxide glasses and dense films.", "g_per_cm3": 5.75}, "thermal_conductivity": {"method": "Calculated by the harmonic theory of Allen and Feldman, in r²SCAN+rVV10 without spin, by our plane-wave PAW DFT code. That relaxed the cell's atoms again at its volume, to 0.003 eV/Å, and found its force constants by perturbation theory, at 500 eV and Γ. They were interpolated to 4×4×4 wavevectors, with the long-ranged forces of the Born charges. A mode's diffusivity sums its couplings to the others by the heat flux, and we gave that sum's delta function a Gaussian's standard deviation of 1.2 meV, which is four spacings of the lower half of the modes. The modes have Bose–Einstein statistics, and the structure is frozen at every temperature. Anharmonicity, the long free paths of sound waves, any electrons' heat and a film's interfaces are left out.", "known_error": "It usually reads low, and it failed its check on films. For about 55 bulk oxide glasses at room temperature, it gave a median 0.8 of the measured value, and 0.65 to 1.1 for eight in ten. About a quarter of those were measured as diffusivities, which we multiplied by our own heat capacities. For 19 oxide and nitride films the median was 0.8 too, but that range was 0.5 to 1.6, and it predicted the changes between one laboratory's films no better than assuming none. In–Zn and In–Ga–Zn oxides read 0.45 to 0.75, and no oxide of Hf or Zr could be checked. Other temperatures are nearly unchecked, and the cold values can be much lower still, as Si₃N₄'s was at 100 K.", "at_300_k_w_per_m_k": 1.02, "along_x_y_and_z_at_300_k_w_per_m_k": [1.03, 0.96, 1.06], "by_temperature_w_per_m_k": {"100 K": 0.485, "150 K": 0.694, "200 K": 0.842, "250 K": 0.945, "300 K": 1.02, "400 K": 1.11, "500 K": 1.15, "600 K": 1.18}}, "dielectric_response": {"method": "Perturbation theory in r²SCAN+rVV10 by our DFT code, on a shifted 2×2×2 mesh, with the ions' part from the harmonic modes at Γ. One soft mode can dominate that part in a cell.", "known_error": "These weren't themselves checked against measurements. In 356 oxide cells both constants were a median 2% above those of a method in VASP, whose static constant erred by about 25% against measured oxides. That one was 1.6 to 1.8 times too high for five of nine films with much La or Zr, and only 0.4 to 0.6 of the four highest measured constants, those of Nb₂O₅, SrTa₂O₆, LaLuO₃ and a bismuth borate.", "electronic_dielectric_constant": 4.76, "static_dielectric_constant": 24.1, "mean_born_charges_e": {"O": -2.58, "Ta": 6.21, "Zr": 5.17}}, "notes_on_the_results": {"remarks": ["2 of the 6 melts showed Bragg peaks at first, and ended amorphous only when cooled again, faster."]}, "run_times": ["r²SCAN+rVV10 relaxation, perturbation theory with a field and Allen–Feldman sums in our DFT code (97 atoms): 551 s on 16 vCPUs (AMD EPYC)."]}